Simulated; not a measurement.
{"formula": "WMoSe4", "space_group": "P-6m2", "property": "point defect", "of": {"defect": "Nb on Mo's site"}, "method": {"name": "r²SCAN+rVV10 supercell at one k-point, searched from several starting structures in PBEsol, corrected for its size, and set against HSE06's band edges", "program": "VASP 6.6.1, with our DFT code for the band edges and the permittivity, and pydefect 0.10.1 for the correction", "known_error": "Twenty-four acceptors' levels were 0.26 eV from measured ones on average, and mostly too deep; formation energies were 0.5 eV off for Schottky and Frenkel pairs, nearly all in halides, and a like calculation of neutral oxygen vacancies was 0.8 eV off."}, "notes": ["Charges from +1 to −1 were calculated, in a supercell of 54 atoms whose images lie 9.9 Å apart. There, at one mean-value k-point, away from Γ, VASP relaxed eight defect structures with PBEsol, and then, with r²SCAN+rVV10, the best at each charge that the defect held. A relaxation stops, often at its first step in the second functional, once it is predicted to gain under 4 meV more in the first or 8 meV in the second, and that gain is counted. One that runs out of steps may have up to 50 meV left. The size correction (after Kumagai and Oba) uses a static permittivity of 6.6 to 15.5 by axis.", "Where Nb has a partly filled d or f shell, its levels are less sure, since r²SCAN misplaces such a shell.", "Only the nearest neighbours are listed, so longer bonds may be left out."], "caution": "The crystal's structure or ground state is in some doubt; see the notes after the results.", "structure": {"cell": {"a": 3.305, "c": 13.125}, "sites": [["W", "1a", 0, 0, 0], ["Mo", "1d", "1/3", "2/3", 0.5], ["Se", "2h", "1/3", "2/3", 0.1267], ["Se", "2i", "2/3", "1/3", 0.3737]], "relaxed_in": "r²SCAN+rVV10", "starting_structure": "a calculated one from the Open Quantum Materials Database"}, "values": {"host_band_gap_eV": 1.42, "stable_charges": [0, -1], "transition_levels": [{"charges": "0/-1", "above_valence_band_eV": 0.09, "below_conduction_band_eV": 1.33, "kind": "shallow acceptor"}], "formation_energy_with_fermi_level_at_valence_band_top_eV": {"0": 0.29, "-1": 0.38}, "formation_energy_with_fermi_level_in_mid_gap_eV": -0.33, "growth_for_these_energies": {"favours_the_defect": "most", "chemical_potentials_from_elements_at_0_K_eV": {"Nb": -1.6, "Mo": -0.83}, "in_equilibrium_with": ["solid W₂MoSe₆ from our own calculations", "solid NbSe₂ from the Materials Project"]}}, "ground_state": {"method": "r²SCAN+rVV10", "program": "our DFT code", "energy_above_hull_meV_per_atom": 3, "magnetic_order": "none"}, "notes_on_the_results": {"notes": ["Aligned by the mean electrostatic potential, HSE06's valence-band top lies 0.20 eV below r²SCAN+rVV10's, and its conduction-band bottom 0.19 eV above r²SCAN+rVV10's, whose gap is 1.03 eV with the supercell's settings. These values leave out spin–orbit coupling, which narrows the ground state's gap by 0.07 eV. Unless it is said below, a deep level stays put while those edges move, so its depth changes by that edge's shift.", "The level (0/−1) is shallow: no deeper state of its hole was found by a search that began in PBEsol, and a hydrogen-like model with a calculated band mass of 0.91 free-electron masses binds it by roughly 0.09 eV.", "At a charge of −1, it has 6 Se at 2.57 Å, where Mo had 6 Se at 2.53 Å.", "These energies put the crystal 3 meV per atom above its competing phases of other formulas, which is within the functional's error, so it is taken as level with them, which narrows the chemical potentials' range or fixes them.", "With the Fermi level less than 1.04 eV below the conduction-band bottom its energy is below zero, so it would form until it had pushed the Fermi level back.", "The remaining notes are on the crystal's structure and ground state.", "The crystal's relaxation began in space group Amm2 with 6 atoms in the primitive cell, and ended within 0.03 Å of the higher symmetry of space group P-6m2.", "At its size, the gap in r²SCAN+rVV10 is typically 20 to 40% too narrow, by our tests, and can be under half the real one."]}, "run_times": {"this_property": ["Our DFT code, r²SCAN single point, 2 runs (6 atoms): 6 s (96 k-points) and 13 s (363 k-points) on 4 vCPUs (AMD EPYC).", "Our DFT code, r²SCAN single point with band energies, 4 runs (6 atoms): from 12 s (96 k-points, bands at 131 k-points) to 16 s (96 k-points, bands at 56 k-points) on 4 vCPUs (AMD EPYC), summing to 55 s.", "Our DFT code, HSE06 single point with band energies (6 atoms, 128 k-points, bands at 4 k-points): 72 s on 16 vCPUs (AMD EPYC).", "Our DFT code, r²SCAN DFPT Γ-point phonons, permittivity and Born charges with their ground state (6 atoms, 200 k-points, further k-points of its own for the field's response): 44 s on 16 vCPUs (AMD EPYC).", "pydefect, finite-size charge corrections, 7 runs: 2 s each on 4 vCPUs (Intel Xeon), summing to 14 s.", "Its runs, timed or not, include those on the perfect crystal, and any on an element, but not those behind its hull of competing phases."]}}